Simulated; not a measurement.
{"formula": "Cs2SiAs2", "space_group": "Ibam", "property": "Seebeck coefficient against doping and temperature", "of": {"carriers": "holes"}, "method": {"name": "Boltzmann equation at a constant relaxation time, on r²SCAN's bands with spin–orbit coupling and without rVV10", "program": "The DFT code and BoltzTraP2 26.3.1", "known_error": "In our only tests with gaps over 1 eV in r²SCAN, on three oxides and TiCoSb, whose gaps reach 2.2 eV, it fell short of all 14 measured coefficients, typically by a third."}, "notes": ["BoltzTraP2 interpolated the bands from 340 k-points that symmetry leaves distinct, and misses further points near the edges by about 1 meV.", "Each mass is that of one parabolic band with as many holes and the same conductivity or Seebeck coefficient.", "The values without an axis are for grains of all orientations side by side.", "While one sign of carrier conducts, the coefficient depends on how the relaxation time changes with energy, and not on its length. The second set of values has scattering in proportion to the density of states, which in doped crystals missed measurements by more, nearly always falling short, and sometimes had the wrong sign.", "The highest power factor is sought among the dopings of 10¹⁷ to 10²¹ per cm³ that give the coefficient the carriers' own sign, and leave the Fermi level within 0.5 eV of the gap.", "Doping only moves the Fermi level in the static crystal's bands, which is crude at 10²¹ per cm³. Phonon drag and polarons are left out, and whether the crystal can be so doped or so heated isn't calculated.", "The remaining notes are on the crystal's structure and ground state.", "The gap in r²SCAN+rVV10 is typically 20 to 30% too narrow, by our tests."], "caution": "Some of these results are doubtful; see the notes after them.", "structure": {"cell": {"a": 7.54, "b": 14.451, "c": 6.415}, "sites": [["Cs", "8j", 0.163, 0.3531, 0], ["Si", "4a", 0, 0, 0.25], ["As", "8j", 0.1564, 0.0911, 0]], "relaxed_in": "r²SCAN+rVV10", "starting_structure": "a measured one from the Crystallography Open Database"}, "values": {"net_doping_per_cm3": [1e+18, 1e+19, 1e+20, 1e+21], "seebeck_coefficient_microvolt_per_K": {"300 K": [482, 287, 120, 43], "600 K": [587, 390, 205, 68], "900 K": [644, 449, 257, 88]}, "seebeck_coefficient_with_scattering_by_density_of_states_microvolt_per_K": {"300 K": [422, 229, 69, 32], "600 K": [515, 318, 134, 45], "900 K": [575, 378, 188, 55]}, "seebeck_coefficient_by_axis_microvolt_per_K": {"a": {"300 K": [475, 280, 108, -18], "600 K": [557, 359, 168, 10], "900 K": [601, 407, 213, 61]}, "b": {"300 K": [477, 282, 111, -19], "600 K": [560, 362, 171, -5], "900 K": [599, 403, 207, 20]}, "c": {"300 K": [486, 291, 126, 55], "600 K": [602, 405, 222, 80], "900 K": [662, 466, 274, 97]}}, "conductivity_over_relaxation_time_1e18_per_ohm_m_s": {"300 K": [0.033, 0.33, 3.0, 19], "600 K": [0.028, 0.28, 2.6, 18], "900 K": [0.023, 0.23, 2.2, 16]}, "conductivity_over_relaxation_time_by_axis_1e18_per_ohm_m_s": {"a": {"300 K": [0.017, 0.17, 1.5, 4.1], "600 K": [0.013, 0.13, 1.1, 3.8], "900 K": [0.009, 0.088, 0.8, 3.6]}, "b": {"300 K": [0.021, 0.21, 1.9, 5.6], "600 K": [0.016, 0.16, 1.4, 4.8], "900 K": [0.011, 0.11, 1.0, 4.2]}, "c": {"300 K": [0.062, 0.61, 5.8, 48], "600 K": [0.056, 0.55, 5.3, 45], "900 K": [0.05, 0.5, 4.9, 41]}}, "undoped_seebeck_coefficient_microvolt_per_K": {"900 K": -100}, "undoped_seebeck_coefficient_with_scattering_by_density_of_states_microvolt_per_K": {"900 K": 464}, "undoped_seebeck_coefficient_by_axis_microvolt_per_K": {"a": {"900 K": -331}, "b": {"900 K": -40}, "c": {"900 K": -56}}, "undoped_conductivity_over_relaxation_time_1e18_per_ohm_m_s": {"900 K": 0.0017}, "undoped_conductivity_over_relaxation_time_by_axis_1e18_per_ohm_m_s": {"a": {"900 K": 0.00083}, "b": {"900 K": 0.00075}, "c": {"900 K": 0.0034}}, "undoped_carriers_of_each_sign_per_cm3": {"900 K": 3.4e+16}, "fermi_level_below_the_valence_band_top_eV": {"300 K": [-0.08, -0.02, 0.07, 0.26], "600 K": [-0.22, -0.1, 0.03, 0.25], "900 K": [-0.39, -0.21, -0.03, 0.24]}, "conductivity_mass_in_electron_masses": {"300 K": [0.84, 0.85, 0.93, 1.5], "600 K": [1.0, 1.0, 1.1, 1.6], "900 K": [1.2, 1.2, 1.3, 1.7]}, "seebeck_mass_in_electron_masses": {"300 K": [0.91, 0.92, 0.97, 1.4], "600 K": [1.0, 1.0, 1.1, 1.2], "900 K": [1.1, 1.1, 1.1, 1.0]}, "highest_power_factor_over_relaxation_time_1e10_W_per_m_K2_s": {"300 K": 4.4, "600 K": 13, "900 K": 18}, "doping_at_that_power_factor_per_cm3": {"300 K": 9e+19, "600 K": 3e+20, "900 K": 3e+20}, "seebeck_coefficient_at_that_power_factor_microvolt_per_K": {"300 K": 129, "600 K": 135, "900 K": 164}, "gap_of_these_bands_eV": 1.43}, "ground_state": {"method": "r²SCAN+rVV10", "program": "dft", "energy_above_hull_meV_per_atom": 0, "magnetic_order": "none"}, "notes_on_the_results": {"notes": ["The bands have a gap of 1.43 eV, against a gap of 1.43 eV without spin–orbit coupling.", "Within 0.3 eV of their top, the valence bands have maxima at the zone-boundary point k = (0, 1, 0) (one valley). Here k is in the reciprocal axes of the conventional cell. Valleys with a barrier of under 15 meV between them count as one.", "The undoped values hang on the gap, and the coefficient above all on the assumption that electrons and holes have the same relaxation time. At 900 K the two sets disagree even in its sign, so the bands alone don't settle it. At 900 K they hold only for a perfect crystal, since a real one's defects can outnumber so few carriers. At 300 and 600 K the gap is too wide for the sums to give them."]}, "run_times": {"this_property": ["r²SCAN single point, 2 runs (10 atoms): 6 s (32 k-points) and 13 s (120 k-points) on 4 vCPUs (AMD EPYC).", "r²SCAN single point with band energies, 2 runs (10 atoms, 32 k-points): 18 s (bands at 38 k-points) and 20 s (bands at 61 k-points) on 4 vCPUs (AMD EPYC).", "r²SCAN+SOC single point with band energies, 3 runs (10 atoms, 32 k-points): from 16 s (bands at 26 k-points) to 71 s (bands at 196 k-points) on 16 vCPUs (AMD EPYC), summing to 2.4 min.", "BoltzTraP2, band interpolation and Boltzmann transport (10 atoms, 9 bands, 340 irreducible k-points): 4 s on 4 vCPUs (AMD EPYC).", "BoltzTraP2, band interpolation and search for valleys (10 atoms, 9 bands, 340 irreducible k-points): 2 s on 4 vCPUs (AMD EPYC).", "Together these used 43 vCPU-minutes."]}}